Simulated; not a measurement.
{"material": "amorphous Nb₀.₆Hf₀.₄O₂.₃ on Si", "family": "amorphous insulators on silicon, germanium and other cubic channels", "design": {"channel": "Si", "host": "Nb", "guest": "Hf", "share": 0.4, "nitrogen": 0}, "what": "one cell of amorphous Nb₀.₆Hf₀.₄O₂.₃", "formula": "Hf12Nb18O69", "method": "Quenched from the melt with the learned potential PET-MAD, which also gave the vibrations, and relaxed with its cell in r²SCAN (our DFT code). The gap with vibrations is from one snapshot, so its difference from the gap at rest is noisy. A gap is at Γ. It passes over one filled level for every 20 anions, and up to as many empty ones that are spread over fewer than ten atoms. The number of empty levels that are passed over is 2 in r²SCAN, 2 in HSE06, and in dielectric-dependent PBE0 2 at rest and 1 in the snapshot. So those four gaps may not all end on the same level. With 1 empty level passed over in each, and the same filled ones, the gaps would be 3.83, 4.92, 5.76 and 5.05 eV. Our DFT code is version 0.2.0, and VASP is version 6.6.1, in our patched build r10. PET-MAD gives forces in two ways, as the gradient of its energy and by a quicker direct prediction, which needn't agree with it. This cell was quenched with the gradient, and the glasses in the method's own check against measurements with the direct forces. The optical permittivity is from r²SCAN in VASP.", "check_against_measurements": {"summary": "This method failed its check, against internal photoemission from one group on 12 channels and photoemission from seven groups on silicon. Between channels, a change in the insulator's conduction edge over the channel's valence edge was 0.68 eV off (root mean square), where 0.5 was allowed and predicting no change gives 0.70. A change of insulator was 0.69 eV off for electrons, against 0.64, and 0.87 for holes, against 0.92. Without silica, both were about twice as far off as predicting no change. Against internal photoemission, the conduction edges of insulators other than silica lay 0.5 eV too low on silicon, on average, and 0.5 eV too high on germanium. Barriers for holes were 0.7 eV too high on average, and Al₂O₃'s and HfO₂'s on silicon 0.9 to 2.3 eV too high. Nine of the alloy channels weren't compared, SiGe among them. The channel's gap, which the barrier for electrons subtracts, is unchecked, as are the density, the permittivity and the bonds.", "properties": {}}, "caveats": ["By our own rule, a cell is partly crystallised if its cations' strongest Bragg peak is over half a perfect crystal's. Glassy ones have 0.15 to 0.4 of it, and some lie between.", "The hybrid's gaps of these glasses can miss those of real films by about 2 eV either way. Silica's is 9.9 eV against a measured 8.9 (Afanas'ev and Stesmans, 2000)."], "quench_ps": 13.8, "partly_crystallised": false, "density_g_cm3": 5.41, "optical_permittivity_zz": 3.882, "gap_ev": {"r2scan": 3.948, "hse06": 5.045, "dielectric_dependent_pbe0": 5.889, "dielectric_dependent_pbe0_with_vibrations": 5.051}, "cations": {"Hf": {"anions_around": 5.75, "median_bond_angstrom": 2.093}, "Nb": {"anions_around": 5.167, "median_bond_angstrom": 1.922}}, "largest_force_left_ev_angstrom": 0.031, "structure_from_learned_potential": {"lattice_angstrom": [[11.518, 0.0, 0.0], [0.0, 11.518, 0.0], [0.0, 0.0, 11.518]], "sites_fractional": [["Hf", 0.0795, 0.8804, 0.569], ["O", 0.6491, 0.4321, 0.0375], ["O", 0.4087, 0.3613, 0.643], ["O", 0.0882, 0.031, 0.6496], ["Hf", 0.647, 0.1054, 0.8727], ["Nb", 0.3135, 0.4114, 0.2576], ["Nb", 0.3912, 0.2049, 0.695], ["Nb", 0.9581, 0.4543, 0.0726], ["O", 0.4482, 0.7813, 0.729], ["O", 0.4281, 0.7842, 0.4833], ["O", 0.2656, 0.2664, 0.1913], ["Nb", 0.9303, 0.4882, 0.6082], ["O", 0.2159, 0.4554, 0.7956], ["O", 0.5629, 0.0151, 0.4288], ["O", 0.7578, 0.8139, 0.8013], ["Nb", 0.9282, 0.3248, 0.327], ["Nb", 0.3558, 0.7285, 0.3179], ["O", 0.3494, 0.7426, 0.1572], ["Hf", 0.6716, 0.2981, 0.1512], ["O", 0.109, 0.4644, 0.5789], ["O", 0.004, 0.2574, 0.7262], ["O", 0.2923, 0.1138, 0.7981], ["O", 0.6738, 0.9449, 0.9666], ["O", 0.4134, 0.1055, 0.5797], ["O", 0.7809, 0.0381, 0.5545], ["Hf", 0.3899, 0.979, 0.4559], ["O", 0.3161, 0.3074, 0.9529], ["O", 0.5423, 0.2189, 0.7643], ["Nb", 0.9106, 0.2139, 0.849], ["Hf", 0.6557, 0.3365, 0.6688], ["Hf", 0.1808, 0.1176, 0.2518], ["O", 0.8361, 0.2205, 0.3951], ["O", 0.668, 0.6114, 0.3793], ["O", 0.3086, 0.0594, 0.1207], ["Hf", 0.4066, 0.9065, 0.1164], ["Hf", 0.7922, 0.6985, 0.4477], ["O", 0.1594, 0.7497, 0.6833], ["Nb", 0.0788, 0.6855, 0.8178], ["O", 0.2216, 0.2607, 0.6529], ["O", 0.6192, 0.6841, 0.9329], ["Nb", 0.1367, 0.1447, 0.7482], ["O", 0.3746, 0.8971, 0.3017], ["O", 0.8439, 0.046, 0.8516], ["O", 0.1897, 0.6409, 0.9205], ["O", 0.6614, 0.1525, 0.2594], ["O", 0.9989, 0.8079, 0.8852], ["Nb", 0.3854, 0.2006, 0.05], ["O", 0.7507, 0.2322, 0.7985], ["O", 0.9819, 0.662, 0.4494], ["O", 0.3497, 0.4908, 0.125], ["O", 0.0551, 0.1237, 0.8883], ["O", 0.7126, 0.1588, 0.0381], ["Nb", 0.0675, 0.6251, 0.3199], ["O", 0.8574, 0.9158, 0.0994], ["O", 0.4288, 0.5264, 0.905], ["Nb", 0.5865, 0.5268, 0.9215], ["Hf", 0.2694, 0.4828, 0.9667], ["O", 0.0453, 0.746, 0.2234], ["O", 0.1157, 0.4424, 0.0456], ["O", 0.422, 0.3801, 0.3732], ["O", 0.2673, 0.0794, 0.3881], ["O", 0.0632, 0.241, 0.3049], ["O", 0.3252, 0.5886, 0.6084], ["O", 0.8507, 0.3365, 0.1746], ["O", 0.6988, 0.8102, 0.5456], ["O", 0.824, 0.6027, 0.5929], ["Nb", 0.9424, 0.9039, 0.2666], ["O", 0.9175, 0.3282, 0.9571], ["Hf", 0.5719, 0.8337, 0.8569], ["Hf", 0.7089, 0.0143, 0.1479], ["O", 0.9919, 0.5662, 0.7549], ["Nb", 0.251, 0.4388, 0.6465], ["O", 0.9297, 0.4322, 0.4492], ["Nb", 0.6915, 0.1135, 0.4288], ["O", 0.5627, 0.9352, 0.1706], ["O", 0.8389, 0.7797, 0.3072], ["O", 0.9211, 0.8573, 0.639], ["Nb", 0.5657, 0.4817, 0.3954], ["O", 0.638, 0.2246, 0.5278], ["O", 0.2637, 0.8973, 0.5642], ["Nb", 0.3412, 0.7504, 0.6185], ["O", 0.1911, 0.4936, 0.3178], ["O", 0.6027, 0.4533, 0.5458], ["O", 0.6522, 0.3902, 0.2992], ["O", 0.4906, 0.1163, 0.9628], ["O", 0.978, 0.5032, 0.2389], ["O", 0.4408, 0.5926, 0.3352], ["O", 0.8154, 0.0049, 0.298], ["Hf", 0.8515, 0.8922, 0.9268], ["O", 0.0215, 0.9114, 0.4138], ["O", 0.9099, 0.5795, 0.0047], ["Nb", 0.7638, 0.9074, 0.6509], ["O", 0.4403, 0.8714, 0.9543], ["O", 0.2126, 0.7077, 0.3867], ["O", 0.6235, 0.9778, 0.7456], ["O", 0.065, 0.0014, 0.2028], ["O", 0.4927, 0.2787, 0.1362], ["O", 0.6375, 0.4667, 0.7845], ["O", 0.8264, 0.378, 0.653]]}, "structure_after_r2scan": {"lattice_angstrom": [[11.053, 0.255, -0.21], [0.255, 11.765, -0.128], [-0.21, -0.128, 11.62]], "sites_fractional": [["Hf", 0.0831, 0.8912, 0.5755], ["O", 0.6402, 0.4335, 0.063], ["O", 0.4318, 0.3507, 0.6332], ["O", 0.0925, 0.0496, 0.6308], ["Hf", 0.6499, 0.1083, 0.8783], ["Nb", 0.3123, 0.4124, 0.2596], ["Nb", 0.4014, 0.1952, 0.6821], ["Nb", 0.9357, 0.45, 0.0649], ["O", 0.4591, 0.7775, 0.7185], ["O", 0.4376, 0.7715, 0.4676], ["O", 0.2522, 0.2737, 0.194], ["Nb", 0.9298, 0.4857, 0.6123], ["O", 0.251, 0.4616, 0.7823], ["O", 0.5669, 0.0098, 0.4191], ["O", 0.7597, 0.816, 0.8066], ["Nb", 0.9107, 0.3201, 0.3387], ["Nb", 0.3675, 0.7221, 0.3002], ["O", 0.3688, 0.7411, 0.1424], ["Hf", 0.6644, 0.2955, 0.1592], ["O", 0.1107, 0.4576, 0.5812], ["O", 0.0106, 0.2693, 0.7449], ["O", 0.307, 0.1185, 0.7908], ["O", 0.6706, 0.9505, 0.9695], ["O", 0.4248, 0.0792, 0.5841], ["O", 0.7796, 0.0302, 0.5586], ["Hf", 0.3944, 0.9704, 0.4462], ["O", 0.2904, 0.309, 0.957], ["O", 0.5437, 0.219, 0.7731], ["Nb", 0.9198, 0.2043, 0.8587], ["Hf", 0.6451, 0.3412, 0.6734], ["Hf", 0.1772, 0.1259, 0.2556], ["O", 0.8397, 0.2109, 0.4127], ["O", 0.6658, 0.6081, 0.3743], ["O", 0.2999, 0.0686, 0.1195], ["Hf", 0.3969, 0.9093, 0.1114], ["Hf", 0.7875, 0.7007, 0.4445], ["O", 0.1705, 0.7545, 0.6745], ["Nb", 0.0885, 0.6939, 0.8056], ["O", 0.2322, 0.2635, 0.645], ["O", 0.6149, 0.6918, 0.9371], ["Nb", 0.1445, 0.1532, 0.7389], ["O", 0.3623, 0.8924, 0.2926], ["O", 0.8484, 0.0453, 0.8669], ["O", 0.2065, 0.6468, 0.9066], ["O", 0.6499, 0.1542, 0.2633], ["O", 0.0062, 0.8024, 0.8949], ["Nb", 0.3721, 0.2072, 0.0539], ["O", 0.7579, 0.2302, 0.7998], ["O", 0.98, 0.6572, 0.4346], ["O", 0.319, 0.4978, 0.1296], ["O", 0.0715, 0.1063, 0.8727], ["O", 0.7134, 0.1611, 0.0468], ["Nb", 0.0608, 0.6242, 0.3054], ["O", 0.8576, 0.9145, 0.106], ["O", 0.4417, 0.5227, 0.9338], ["Nb", 0.6066, 0.5315, 0.9396], ["Hf", 0.2668, 0.4866, 0.9631], ["O", 0.0294, 0.7517, 0.2159], ["O", 0.0875, 0.475, 0.0125], ["O", 0.4311, 0.3765, 0.3758], ["O", 0.2762, 0.0868, 0.3877], ["O", 0.06, 0.2484, 0.3187], ["O", 0.3337, 0.5853, 0.59], ["O", 0.8513, 0.3336, 0.1795], ["O", 0.6957, 0.8097, 0.5527], ["O", 0.8315, 0.6097, 0.5919], ["Nb", 0.9438, 0.9004, 0.2697], ["O", 0.9348, 0.2974, 0.9826], ["Hf", 0.5687, 0.8367, 0.8597], ["Hf", 0.7037, 0.0183, 0.1518], ["O", 0.0019, 0.5721, 0.7556], ["Nb", 0.2695, 0.4392, 0.6336], ["O", 0.9171, 0.4381, 0.4478], ["Nb", 0.6917, 0.1121, 0.4318], ["O", 0.5568, 0.9378, 0.168], ["O", 0.8222, 0.7955, 0.3182], ["O", 0.9306, 0.8614, 0.6569], ["Nb", 0.5748, 0.4762, 0.3981], ["O", 0.6321, 0.2204, 0.5341], ["O", 0.2703, 0.8907, 0.5523], ["Nb", 0.352, 0.7442, 0.6029], ["O", 0.1823, 0.4848, 0.3274], ["O", 0.607, 0.4627, 0.551], ["O", 0.6775, 0.3779, 0.3179], ["O", 0.4884, 0.1295, 0.9706], ["O", 0.963, 0.5212, 0.2176], ["O", 0.4408, 0.5754, 0.3198], ["O", 0.8128, 0.0095, 0.302], ["Hf", 0.8546, 0.8924, 0.9341], ["O", 0.025, 0.8991, 0.4193], ["O", 0.829, 0.5348, 0.9848], ["Nb", 0.761, 0.9077, 0.657], ["O", 0.4287, 0.8842, 0.9478], ["O", 0.2177, 0.7002, 0.3522], ["O", 0.6226, 0.9827, 0.7498], ["O", 0.0615, 0.007, 0.2196], ["O", 0.4764, 0.293, 0.1446], ["O", 0.636, 0.4587, 0.8012], ["O", 0.8217, 0.3837, 0.6543]]}, "run_times": ["r²SCAN and HSE06 on the channel's crystal in our DFT code (8 atoms): 26 s on 16 vCPUs (Intel Xeon).", "melt and quench of the insulator on the channel with PET-MAD, 10 runs (213 atoms): 526 to 1,252 s each on 16 vCPUs (AMD EPYC, Intel Xeon).", "r²SCAN relaxation of the stack in our DFT code, 10 runs (213 atoms): 160 to 534 s each on 16 vCPUs (AMD EPYC, Intel Xeon).", "melt, quench and vibrations of the glass with PET-MAD, on its energy's gradient, 6 runs (99 atoms): 2,327 to 3,731 s each on 4 vCPUs (AMD EPYC, Intel Xeon).", "r²SCAN relaxation of the glass in our DFT code, 6 runs (99 atoms): 388 to 841 s each on 16 vCPUs (AMD EPYC, Intel Xeon).", "levels of the glass in our DFT code, once with HSE06 and twice with dielectric-dependent PBE0, 6 runs (99 atoms): 376 to 937 s each on 16 vCPUs (AMD EPYC, Intel Xeon)."]}